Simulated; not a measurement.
{"formula": "BaCu2SnSe3S", "space_group": "P1", "property": "effective masses", "method": {"name": "r²SCAN+rVV10 without spin–orbit coupling or phonons, as the bare bands' conductivity masses, averaged over each edge's carriers at 300 K", "program": "The DFT code and BoltzTraP2 26.3.1"}, "notes": ["A carrier's mass is the harmonic mean over directions.", "The distance to the next band is the least at one k-point, among the states within 0.1 eV of the edge.", "Spin–orbit coupling on its heavy atoms can change the masses markedly.", "The remaining notes are on the crystal's structure and ground state.", "r²SCAN+rVV10 puts Cu's and Ag's filled d levels too high, so such a compound's gap is typically 0.6 to 1.1 eV too narrow, and can close."], "caution": "Some of these results are doubtful; see the notes after them.", "values": {"electron_mass_mₑ": 0.27, "electron_masses_by_direction_mₑ": {"at 2° from c": 0.17, "at 19° from [11−1]": 0.27, "at 18° from [1−10]": 0.53}, "electron_density_of_states_mass_mₑ": 0.27, "effective_density_of_conduction_states_at_300_K_per_cm3": 3.6e+18, "conduction_bottom_at": "Γ", "distance_to_the_next_conduction_band_eV": 1.0, "hole_mass_mₑ": 0.65, "hole_masses_by_direction_mₑ": {"at 7° from c": 0.26, "at 13° from [11−1]": 1.8, "at 10° from [1−10]": 4.2}, "hole_density_of_states_mass_mₑ": 1.1, "effective_density_of_valence_states_at_300_K_per_cm3": 2.9e+19, "valence_top_at": "Γ", "distance_to_the_next_valence_band_eV": 0.11}, "structure": {"cell": {"a": 6.521, "b": 6.429, "c": 6.501, "alpha": 60.07, "beta": 60.65, "gamma": 78.35}, "sites": [["Ba", "1a", 0, 0, 0], ["Cu", "1a", 0.3842, 0.7871, 0.3246], ["Cu", "1a", 0.6174, 0.2176, 0.5267], ["Sn", "1a", 0.4935, 0.4871, 1.0019], ["Se", "1a", 0.1437, 0.4969, 0.4133], ["Se", "1a", 0.4964, 0.8526, 0.582], ["Se", "1a", 0.8414, 0.4907, 0.0769], ["S", "1a", 0.4998, 0.1378, 0.9413]], "relaxed_in": "r²SCAN+rVV10", "starting_structure": "a calculated one from the Open Quantum Materials Database"}, "ground_state": {"method": "r²SCAN+rVV10", "program": "dft", "energy_above_hull_meV_per_atom": 35, "magnetic_order": "none"}, "notes_on_the_results": {"notes": ["The gap of these bands, 0.98 eV, is well under HSE06's with spin–orbit coupling, 1.73, so a light band's mass is probably too light.", "The remaining notes are on the crystal's structure and ground state.", "The crystal's relaxation moved far from the starting structure."], "on_the_method": {"known_error": "These bands' gap is far from HSE06's, which our tests don't cover, and a light band's mass can then be off by a factor of two or more."}}, "run_times": {"this_property": ["r²SCAN+rVV10 single point with band energies, 5 runs (8 atoms, 5×5×5 k-mesh): from 21 s (bands at 320 k-points) to 35 s (bands at 267 k-points) on 16 vCPUs, summing to 2.4 min.", "BoltzTraP2, band interpolation and Boltzmann transport (8 atoms, 3 bands, 707 irreducible k-points): 13 s on 4 vCPUs (AMD EPYC).", "Together these used 40 vCPU-minutes."]}}